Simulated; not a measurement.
{"formula": "ScHf4C3N2", "space_group": "R-3m", "property": "Bader charges", "method": {"name": "r²SCAN, with Bader's analysis of the density", "program": "our DFT code", "known_error": "In our tests on over 100 crystals, our DFT code's and VASP's mean charges of an element differed by 0.01 e in the median, and by about 0.3 e at most, in perchlorates, where our DFT code's match a calculation with all the electrons."}, "notes": ["Sites are numbered by element in the order of the structure's list, and are given only where an element's atoms differ by 0.05 e or more.", "A Bader charge is not an oxidation state: in a salt it's usually smaller, and in an alloy it also counts how the atoms share the space.", "Our own script averages the atoms' charges, and gives any maximum of the density on a bond between two like atoms of a non-metal or metalloid to those atoms.", "Electrons between the atoms, as in an electride, count as an atom's unless the density has a maximum there.", "The values leave out spin–orbit coupling."], "values": {"mean_charges_e": {"Sc": 1.86, "Hf": 2.09, "C": -2.13, "N": -1.91}, "charges_of_unlike_sites_e": {"Hf1": 2.04, "Hf2": 2.14}, "mean_basin_volumes_Å3": {"Sc": 8.9, "Hf": 11.0, "C": 13.6, "N": 13.7}}, "structure": {"cell": {"a": 3.251, "c": 39.697}, "sites": [["Sc", "3a", 0, 0, 0], ["Hf", "6c", 0, 0, 0.2], ["Hf", "6c", 0, 0, 0.3999], ["C", "3b", 0, 0, 0.5], ["C", "6c", 0, 0, 0.0982], ["N", "6c", 0, 0, 0.3009]], "relaxed_in": "r²SCAN", "starting_structure": "a calculated one, made by putting other elements into a structure from the Materials Project or the Crystallography Open Database and relaxing it with the learned potential PET-OMat"}, "ground_state": {"method": "r²SCAN", "program": "our DFT code", "energy_above_hull_meV_per_atom": 4, "magnetic_order": "none"}, "run_times": {"this_property": ["Our DFT code, r²SCAN single point with Bader charges (10 atoms, 675 k-points): 26 s on 4 vCPUs (AMD EPYC)."]}}